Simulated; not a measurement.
{"formula": "Y2CuZn", "space_group": "P4/mmm", "property": "Bader charges", "method": {"name": "r²SCAN, with Bader's analysis of the density", "program": "our DFT code", "known_error": "In our tests on over 100 crystals, our DFT code's and VASP's mean charges of an element differed by 0.01 e in the median, and by about 0.3 e at most, in perchlorates, where our DFT code's match a calculation with all the electrons."}, "notes": ["A Bader charge is not an oxidation state: in a salt it's usually smaller, and in an alloy it also counts how the atoms share the space.", "Our own script averages the atoms' charges, and gives any maximum of the density on a bond between two like atoms of a non-metal or metalloid to those atoms.", "Electrons between the atoms, as in an electride, count as an atom's unless the density has a maximum there."], "caution": "The crystal's structure or ground state is in some doubt; see the notes after the results.", "values": {"mean_charges_e": {"Y": 1.5, "Cu": -1.54, "Zn": -1.46}, "mean_basin_volumes_Å3": {"Y": 17.1, "Cu": 26.0, "Zn": 26.5}}, "structure": {"cell": {"a": 4.964, "c": 3.524}, "sites": [["Y", "2e", 0, 0.5, 0.5], ["Cu", "1a", 0, 0, 0], ["Zn", "1c", 0.5, 0.5, 0]], "relaxed_in": "r²SCAN", "starting_structure": "a calculated one from the Alexandria database"}, "ground_state": {"method": "r²SCAN", "program": "our DFT code", "energy_above_hull_meV_per_atom": 20, "magnetic_order": "none"}, "notes_on_the_results": {"notes": ["The remaining notes are on the crystal's structure and ground state.", "Another structure of this formula, one built by analogy with a form of Tb₂CuZn, in space group P4/mmm too but with its atoms arranged differently, lies 6 meV per atom below the crystal."]}, "run_times": {"this_property": ["Our DFT code, r²SCAN single point with Bader charges (4 atoms, 2,420 k-points): 36 s on 4 vCPUs (Intel Xeon)."]}}